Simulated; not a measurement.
{"material": "amorphous Zn₅₁In₂₂Ga₁₈W₉ oxide", "family": "amorphous oxide semiconductors", "design": {"base": "Zn", "second": "In", "second_percent": 22, "third": "Ga", "third_percent": 18, "fourth": "W", "fourth_percent": 9}, "nominal_atomic_percent": {"Ga": 7.56, "In": 9.24, "O": 57.98, "W": 3.78, "Zn": 21.43}, "method": "One cell of this glass, which learned potentials quenched from the melt and DFT then relaxed. One cell's values scatter about the glass's. Springs kept the hot anions from pairing. So fast a quench leaves more disorder than a real glass has, and the composition may really crystallise or unmix. VASP then calculated the cells in r²SCAN+rVV10 at one k-point, without spin. A cell counts as relaxed if no force is over 0.15 eV/Å. A learned potential proposes how the ions follow a strain or a field, and directions in which it slides are pinned. That can leave one cell's modulus a fifth too high. The moduli are Voigt's averages, an upper bound. Neighbours are counted within 1.32 times the cation's usual distance to its three nearest anions, and their means are over the cations. The mean bond length averages each kind of bond's median. The formation energy is from the elements' crystals and molecules, whose runs had their own cutoff and k-meshes, with no correction. The electrons' responses are plain r²SCAN's. The spectrum is of independent electrons on a finer mesh, with the empty bands raised by HSE06's shift. Tauc's line is fitted where α is 30,000 to 200,000 per cm, and no gap is given where it ends well below the cells' lowest transitions. The index is at 633 nm, from ε∞ in a finite field, with that spectrum's dispersion.", "check_against_measurements": {"summary": "Against measurements on dense films and bulk glasses of oxides and oxynitrides, this method's mean error, and its root-mean-square error in a change, were: density 1% low and 5% (45 cases); Young's modulus 18% low and 21% (29 cases); index 1% high and 3% (34 cases); dielectric constant κ 3% low and 37% (76 cases); Tauc gap 13% low and 23% (31 cases, and 1 with no value). Over amorphous materials of all sorts, they were 1% high and 2% for 50 bond lengths, and 1% high and 13% for 53 coordination numbers. No formation energy or thermal conductivity was compared.", "properties": {"density": {"bar": "met", "least_change_taken_as_resolved": "12%"}, "Young's modulus": {"bar": "missed, with an error in a change of 21% (23% among films), against a bar of 11% and 64% for predicting no change", "least_change_taken_as_resolved": "26%"}, "refractive index": {"bar": "missed, with an error in a change of 4.1% among films, against a bar of 3.5% and 19% for predicting no change", "least_change_taken_as_resolved": "7%"}, "dielectric constant κ": {"bar": "missed, with an error in a change of 37% (45% among films), against a bar of 15% and 90% for predicting no change", "least_change_taken_as_resolved": "57%"}, "mean bond length": {"bar": "missed, with an error in a change of 2.7% among films, against a bar of 2% and 22% for predicting no change", "least_change_taken_as_resolved": "4%"}, "mean coordination number": {"bar": "missed, with an error in a change of 13% (15% among films), against a bar of 10% and 69% for predicting no change", "least_change_taken_as_resolved": "17%"}}}, "atoms_in_the_cell": {"Ga": 8, "In": 10, "O": 58, "W": 3, "Zn": 22}, "density_g_per_cm3": 6.154, "youngs_modulus_gpa": 112.696, "mean_coordination": 4.721, "mean_bond_length_angstrom": 2.011, "formation_energy_ev_per_atom": -1.792, "bulk_modulus_gpa": 105.136, "shear_modulus_gpa": 42.644, "failures": [], "structure_from_the_learned_potential": {"cubic_cell_side_angstrom": 10.785, "positions_angstrom": {"Ga": [[5.573, 7.147, 7.835], [3.55, 4.148, 7.581], [6.256, 1.003, 3.792], [6.633, 4.705, 8.639], [1.49, 8.614, 0.213], [5.024, 10.152, 8.889], [0.62, 0.569, 10.116], [2.442, 7.951, 2.864]], "In": [[9.436, 6.479, 8.805], [9.267, 0.399, 1.698], [5.728, 6.575, 3.117], [3.44, 0.145, 1.915], [6.447, 1.232, 0.321], [7.436, 6.125, 0.426], [0.569, 4.544, 7.055], [4.501, 1.053, 6.544], [1.179, 2.507, 1.653], [0.521, 5.197, 3.691]], "O": [[2.404, 3.874, 0.451], [9.654, 2.945, 7.782], [9.493, 9.315, 2.603], [5.833, 5.141, 10.26], [10.53, 1.329, 5.722], [2.522, 0.972, 5.706], [3.482, 0.219, 8.214], [6.102, 2.807, 3.943], [7.898, 1.825, 5.815], [7.238, 5.232, 2.28], [8.394, 4.738, 9.833], [1.831, 8.344, 9.242], [7.735, 10.248, 0.509], [10.359, 1.797, 0.25], [6.201, 8.215, 6.511], [8.813, 0.264, 7.674], [0.74, 0.217, 8.371], [0.49, 5.586, 9.305], [6.842, 3.372, 7.39], [6.014, 7.562, 1.105], [2.177, 1.006, 0.269], [5.583, 0.263, 2.2], [3.402, 6.06, 10.267], [9.986, 6.061, 6.721], [5.133, 2.923, 0.849], [0.044, 9.81, 0.207], [9.673, 6.534, 3.706], [2.463, 5.733, 7.075], [5.283, 0.05, 4.956], [6.193, 0.201, 7.732], [0.189, 4.363, 1.839], [6.714, 5.63, 4.955], [4.784, 0.261, 10.471], [5.041, 8.34, 9.121], [9.174, 7.233, 0.265], [3.981, 7.404, 3.856], [8.122, 0.577, 3.71], [0.765, 9.068, 6.302], [10.424, 1.576, 3.034], [1.139, 7.228, 1.459], [2.246, 9.751, 3.246], [4.421, 5.247, 1.867], [3.172, 8.824, 1.072], [1.441, 7.027, 4.27], [6.566, 8.517, 3.618], [1.878, 3.17, 7.84], [4.226, 3.136, 6.108], [2.772, 1.959, 2.839], [7.629, 2.013, 9.475], [8.776, 8.542, 5.805], [1.321, 3.948, 5.069], [9.032, 8.57, 8.554], [7.352, 6.382, 8.099], [7.915, 2.273, 1.42], [5.038, 5.409, 7.613], [3.423, 8.797, 6.213], [4.148, 3.39, 9.242], [9.346, 3.668, 4.444]], "W": [[4.141, 4.44, 0.281], [9.364, 1.876, 4.553], [8.195, 1.968, 7.726]], "Zn": [[6.007, 3.888, 5.599], [0.936, 5.389, 0.376], [6.544, 9.298, 1.815], [10.541, 7.585, 5.456], [10.0, 7.578, 2.059], [2.861, 7.03, 5.65], [10.254, 9.687, 7.525], [3.451, 1.652, 9.686], [1.275, 1.534, 7.074], [2.038, 9.981, 5.104], [8.347, 9.171, 4.083], [5.07, 8.896, 5.021], [4.391, 7.66, 0.051], [7.551, 9.508, 7.201], [2.268, 9.453, 7.721], [6.498, 3.453, 2.214], [8.932, 3.132, 10.724], [8.967, 9.084, 10.378], [8.302, 5.212, 3.901], [2.69, 2.622, 4.646], [7.733, 6.88, 6.101], [2.169, 6.529, 8.808]]}}, "structure_relaxed_by_dft": {"cubic_cell_side_angstrom": 10.765, "positions_angstrom": {"Ga": [[5.545, 7.151, 7.788], [3.521, 4.146, 7.569], [6.263, 1.0, 3.802], [6.598, 4.7, 8.625], [1.487, 8.607, 0.215], [4.998, 10.145, 8.894], [0.613, 0.568, 10.066], [2.448, 7.92, 2.85]], "In": [[9.404, 6.473, 8.79], [9.282, 0.38, 1.689], [5.729, 6.562, 3.12], [3.446, 0.142, 1.888], [6.443, 1.23, 0.334], [7.423, 6.117, 0.426], [0.531, 4.522, 7.063], [4.504, 1.062, 6.54], [1.176, 2.494, 1.639], [0.496, 5.156, 3.695]], "O": [[2.383, 3.86, 0.435], [9.632, 2.963, 7.774], [9.526, 9.297, 2.623], [5.814, 5.145, 10.254], [10.537, 1.295, 5.701], [2.542, 0.96, 5.69], [3.468, 0.239, 8.205], [6.081, 2.809, 3.951], [7.901, 1.824, 5.801], [7.227, 5.224, 2.277], [8.376, 4.73, 9.814], [1.819, 8.34, 9.22], [7.728, 10.233, 0.516], [10.338, 1.8, 0.232], [6.212, 8.212, 6.476], [8.794, 0.274, 7.667], [0.728, 0.187, 8.321], [0.478, 5.579, 9.264], [6.813, 3.356, 7.376], [6.006, 7.547, 1.109], [2.166, 0.995, 0.26], [5.58, 0.264, 2.21], [3.39, 6.046, 10.238], [9.926, 6.046, 6.691], [5.122, 2.918, 0.853], [0.033, 9.805, 0.213], [9.646, 6.521, 3.712], [2.427, 5.712, 7.057], [5.318, 0.038, 4.987], [6.183, 0.236, 7.746], [0.172, 4.348, 1.831], [6.698, 5.637, 4.958], [4.758, 0.268, 10.485], [5.036, 8.331, 9.104], [9.161, 7.219, 0.258], [3.987, 7.387, 3.864], [8.13, 0.561, 3.706], [0.781, 9.03, 6.257], [10.426, 1.566, 3.024], [1.14, 7.202, 1.444], [2.265, 9.728, 3.238], [4.398, 5.247, 1.875], [3.177, 8.811, 1.065], [1.442, 6.98, 4.242], [6.577, 8.492, 3.61], [1.859, 3.153, 7.857], [4.202, 3.133, 6.099], [2.777, 1.953, 2.824], [7.614, 2.019, 9.481], [8.788, 8.568, 5.818], [1.314, 3.929, 5.082], [9.016, 8.555, 8.529], [7.326, 6.382, 8.093], [7.914, 2.261, 1.442], [5.017, 5.402, 7.582], [3.439, 8.757, 6.242], [4.156, 3.397, 9.226], [9.353, 3.666, 4.434]], "W": [[4.126, 4.431, 0.284], [9.358, 1.865, 4.547], [8.17, 1.976, 7.726]], "Zn": [[5.978, 3.906, 5.597], [0.913, 5.367, 0.357], [6.535, 9.281, 1.814], [10.53, 7.563, 5.405], [9.983, 7.553, 2.053], [2.842, 7.011, 5.641], [10.206, 9.661, 7.434], [3.433, 1.666, 9.665], [1.287, 1.522, 7.051], [2.042, 9.965, 5.087], [8.341, 9.166, 4.086], [5.055, 8.875, 5.001], [4.388, 7.639, 0.048], [7.515, 9.514, 7.194], [2.247, 9.453, 7.701], [6.487, 3.447, 2.221], [8.922, 3.142, 10.73], [8.95, 9.076, 10.346], [8.277, 5.185, 3.908], [2.685, 2.614, 4.632], [7.765, 6.872, 6.106], [2.166, 6.53, 8.784]]}}, "run_times": ["melt and quench on the learned potential PET-MAD-S 1.6 (with VASP's single points, to correct its pressure), 6 runs (98 to 101 atoms): 3,980 to 6,077 s each on 16 vCPUs (AMD EPYC).", "r²SCAN+rVV10 relaxation in VASP, 6 runs (98 to 101 atoms): 3,671 to 8,517 s each on 16 vCPUs (AMD EPYC, Intel Xeon).", "r²SCAN response to a field in VASP, 4 runs (98 to 99 atoms): 1,622 to 3,641 s each on 16 vCPUs (AMD EPYC, Intel Xeon).", "r²SCAN+rVV10 force constants in VASP, 4 runs (98 to 99 atoms): 1,470 to 6,414 s each on 16 vCPUs (AMD EPYC, Intel Xeon).", "r²SCAN+rVV10 elastic constants in VASP, with no result: 3,694 s on 16 vCPUs (AMD EPYC).", "HSE06 levels in VASP, 4 runs (98 to 99 atoms): 228 to 668 s each on 16 vCPUs (AMD EPYC, Intel Xeon).", "r²SCAN optical spectrum in VASP, 4 runs (98 to 99 atoms): 2,335 to 2,383 s each on 16 vCPUs (AMD EPYC).", "r²SCAN+rVV10 elastic constants in VASP, 5 runs (98 to 101 atoms): 3,247 to 5,255 s each on 16 vCPUs (AMD EPYC, Intel Xeon)."]}